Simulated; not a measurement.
{"formula": "ScRhBi", "space_group": "F-43m", "property": "orbital make-up of the electronic states", "method": {"name": "r²SCAN, with Löwdin's projections of the states", "program": "our DFT code", "known_error": "In our tests on 61 crystals, our DFT code and VASP agreed within 0.05 eV on a centre and 1 point on a share nine times in ten, but another choice of orbitals often changes a share by 10 to 60% of itself, and typically moves a centre by 0.1 eV, or by 0.3 for an early metal's d and 0.7 for a metal's p."}, "notes": ["Our DFT code projects the states on free atoms' orbitals, made orthogonal by Löwdin's method, and our own script averages over energy, so counts and shares are approximate.", "A shell's centre is the mean energy of the middle 80% of its filled states, over all its element's atoms, and its marks are the means around their 10% and 90% points. Its count includes its share of the bonds, so a formally empty shell has one too.", "Energies are from the Fermi level, and states are counted down to −12 eV, or −17 for Sc 3d, Bi 6s and Bi 6p. A shell may have gaps between its marks, so its centre is a mean and needn't be a level. Weight in a distant band can pull a mark far out, and the centre too.", "Densities of states are of both spins, and are converged to about 5%, except beside narrow peaks and in dips. Those at the Fermi level are averaged over about 0.1 eV, so beside a steep edge they take in its tail.", "The rest of the states lies in shells that aren't named, such as most elements' outer s, or in no orbital, as between the atoms. Most metals' empty p shells aren't projected on, so their neighbours' counts and shares take in part of that weight.", "The d shell of Sc is wide enough to take in part of the neighbours' states, so its weight in the filled states and at the Fermi level can be too high.", "These states are calculated without spin–orbit coupling, which would split Bi 6p."], "structure": {"cell": {"a": 6.41}, "sites": [["Sc", "4a", 0, 0, 0], ["Rh", "4c", 0.25, 0.25, 0.25], ["Bi", "4b", 0.5, 0.5, 0.5]], "relaxed_in": "r²SCAN", "starting_structure": "a calculated one, made by putting other elements into a structure from the Materials Project or the Crystallography Open Database and relaxing it with the learned potential PET-OMat"}, "values": {"filled_shells": {"Sc 3d": {"electrons_per_atom": 1.7, "centre_eV": -1.74, "lower_mark_eV": -5.1, "upper_mark_eV": -0.2}, "Rh 4d": {"electrons_per_atom": 8.5, "centre_eV": -2.18, "lower_mark_eV": -3.6, "upper_mark_eV": -0.9}, "Bi 6s": {"electrons_per_atom": 1.7, "centre_eV": -11.12, "lower_mark_eV": -11.5, "upper_mark_eV": -8.2}, "Bi 6p": {"electrons_per_atom": 3.6, "centre_eV": -2.92, "lower_mark_eV": -4.5, "upper_mark_eV": -0.4}}, "states_at_the_fermi_level_per_eV_per_atom": 0.86, "mean_states_per_eV_per_atom_in_ranges_from_the_fermi_level": {"−1.5 to 0 eV": 0.79, "−0.3 to 0 eV": 0.94, "0 to 0.3 eV": 0.69, "0 to 1.5 eV": 0.22}, "shares_at_the_fermi_level_percent": {"Sc 3d": 37, "Rh 4d": 28, "Bi 6p": 28, "Bi 6s": 1, "the rest": 7}, "states_at_the_fermi_level_per_eV_per_atom_of_its_element": {"Sc 3d": 0.95, "Rh 4d": 0.72, "Bi 6s": 0.019, "Bi 6p": 0.71}}, "ground_state": {"method": "r²SCAN", "program": "our DFT code", "energy_above_hull_meV_per_atom": 0, "magnetic_order": "none"}, "notes_on_the_results": {"notes": ["Within 1.5 eV of the Fermi level the density of states, per eV and atom and averaged over about 0.1 eV, is highest (1.14) at −0.40 eV. It stays above half of that from −1.28 to +0.23 eV. Unaveraged, it is under 0.002, as in a gap or a very light band, from about +0.98 to +1.68 eV."]}, "run_times": {"this_property": ["Our DFT code, r²SCAN single point with density of states (3 atoms, 10×10×10 k-mesh, 18×18×18 k-mesh for the density of states): 17 s on 4 vCPUs (AMD EPYC)."]}}